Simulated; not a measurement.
{"formula": "Rb2NdPuO6", "space_group": "Fm-3m", "property": "magnetic ground state among collinear orders", "method": {"name": "r²SCAN", "program": "our DFT code", "known_error": "On compounds of Ce, Yb and the actinides in our tests, it told rightly whether a magnet has a net moment or is an antiferromagnet in 29 of 41, and gave moments to 30 of 43 that have no magnetic order."}, "notes": ["The moments are spins alone, and a site's is that within a sphere whose radius is about 0.4 of its atom's shortest bond.", "The values with spin–orbit coupling rest on a further run, with no atom moved and the spins started along c. All the others leave it out. That run, and the one without it on the same k-points, are VASP's in r²SCAN, since our DFT code can't add it with our PAW files that hold 4f electrons in the core. VASP's hold them there too. A small change in an actinide's spin doesn't show that the coupling matters little.", "Nd is calculated as trivalent, with its 4f electrons held in the core, so their moment and levels are left out. Its PAW file is pslibrary's, regenerated with an added f projector that was set by agreement with VASP.", "A partly filled 5f shell has several states in r²SCAN, and a calculation can end in one that is up to 0.1 eV per atom above the lowest, with another gap and another ranking of the magnetic orders.", "The moments on plutonium are the spins alone, without the orbital moment, which opposes the spin and is usually as large or larger. The real moments on plutonium, and their order, may be quite different, or they may vanish.", "r²SCAN puts the filled 5f levels of plutonium too high and the empty ones too low, so the real gap may be much wider than r²SCAN's, as it was by 1.5 to 2 eV in our tests of three dioxides.", "With spin–orbit coupling a gap in r²SCAN is usually too narrow, so it needn't be nearer the real one than the gap without.", "The ground state's values with spin–orbit coupling are our DFT code's without it, plus the changes that VASP finds in r²SCAN, since our DFT code can't add it with our PAW files that hold 4f electrons in the core."], "caution": "Some of these results are doubtful; see the notes after them.", "structure": {"cell": {"a": 8.741}, "sites": [["Rb", "8c", 0.25, 0.25, 0.25], ["Nd", "4a", 0, 0, 0], ["Pu", "4b", 0.5, 0.5, 0.5], ["O", "24e", 0.2703, 0, 0]], "relaxed_in": "r²SCAN", "starting_structure": "a calculated one from the Alexandria database"}, "values": {"magnetic_order_without_4f_moments": "antiferromagnetic", "kind_of_order_is_decided_in_this_method": true, "net_moment_without_4f_moments_μB_per_formula_unit": 0.0, "site_moments_without_4f_moments_μB": {"Pu": [1.19, -1.19], "O": [0.06, -0.06]}, "with_spin_orbit": {"sizes_of_spin_moments_without_4f_moments_μB": {"Pu": 1.12}}, "without_it_on_the_same_k_points": {"sizes_of_spin_moments_without_4f_moments_μB": {"Pu": 1.17}}, "list_of_orders": [{"order": "the ground state's order (spins opposed in half of the Pu–Pu pairs at 6.18 Å)", "energy_meV_per_magnetic_atom": -3.7}, {"order": "parallel spins", "energy_meV_per_magnetic_atom": 0}, {"order": "spins opposed in 2/3 of the Pu–Pu pairs at 6.18 Å", "energy_meV_per_magnetic_atom": 0.2}, {"order": "no moments", "energy_meV_per_magnetic_atom": 703}]}, "ground_state": {"method": "r²SCAN", "program": "our DFT code", "energy_above_hull_meV_per_atom": 0}, "notes_on_the_results": {"notes": ["By their coarse meshes of k-points, the list's energies can be several meV off.", "Spins are opposed in half of the Pu–Pu pairs at 6.18 Å and in all at 8.74 Å. The spins form alternating (111) layers, 5.0 Å apart. With its spins parallel, the net moment is 1.00 μB per formula unit, which counts the spin outside the spheres too.", "This is the lowest state found from four collinear starts. The list's distances and energies, per Pu, are from rougher runs with fewer k-points, on the structure relaxed from parallel spins. With the full k-points, and relaxed only where that promised a gain, this state lies 3.7 meV per Pu below parallel spins. Relaxing this order promised next to no gain, so its structure is the one to which the parallel start relaxed. In the list, the state at +703 is a metal.", "The ground state's band edges weren't searched for again with spin–orbit coupling, so its gap with that may be too wide."]}}